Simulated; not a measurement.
{"formula": "Ag2GaBS4", "space_group": "I-4", "property": "point defect", "of": {"defect": "Ag vacancy", "site": ["Ag", "2c", 0, 0.5, 0.25]}, "method": {"name": "r²SCAN supercell at one k-point, searched from several starting structures in PBEsol, corrected for its size, and set against HSE06's band edges", "program": "VASP 6.6.1, with our DFT code for the band edges and the permittivity, and pydefect 0.10.1 for the correction", "known_error": "This sort of defect wasn't checked systematically, but donors' levels deeper than 0.1 eV were 0.4 eV from measured ones on average, and anion vacancies' 0.6 eV; formation energies were 0.5 eV off for Schottky and Frenkel pairs, nearly all in halides, and a like calculation of neutral oxygen vacancies was 0.8 eV off."}, "notes": ["The remaining notes are on the crystal's structure and ground state.", "r²SCAN puts Cu's and Ag's filled d levels too high, so such a compound's gap is typically 0.6 to 1.1 eV too narrow, and can close."], "caution": "Some of these results are doubtful; see the notes after them.", "structure": {"cell": {"a": 5.611, "c": 9.543}, "sites": [["Ag", "2a", 0, 0, 0], ["Ag", "2c", 0, 0.5, 0.25], ["Ga", "2b", 0, 0, 0.5], ["B", "2d", 0, 0.5, 0.75], ["S", "8g", 0.1853, 0.2802, 0.637]], "relaxed_in": "r²SCAN", "starting_structure": "a calculated one from the Alexandria database"}, "values": {"host_band_gap_eV": 2.82, "stable_charges": [0, -1], "transition_levels": [{"charges": "0/-1", "above_valence_band_eV": 0.14, "below_conduction_band_eV": 2.68, "kind": "shallow acceptor"}], "formation_energy_with_fermi_level_at_valence_band_top_eV": {"0": 1.12, "-1": 1.26}, "formation_energy_with_fermi_level_in_mid_gap_eV": -0.15, "growth_for_these_energies": {"favours_the_defect": "most", "chemical_potentials_from_elements_at_0_K_eV": {"Ag": -0.11}, "in_equilibrium_with": ["the phases into which the crystal would decompose, in its place", "solid AgBS₂ (structure by analogy)", "solid BS₂"]}, "opposite_growth": {"chemical_potentials_from_elements_at_0_K_eV": {"Ag": 0.0}, "in_equilibrium_with": ["the phases into which the crystal would decompose, in its place", "elemental Ag"], "adds_to_formation_energy_eV": 0.11}}, "ground_state": {"method": "r²SCAN", "program": "our DFT code", "energy_above_hull_meV_per_atom": 20, "magnetic_order": "none"}, "notes_on_the_results": {"notes": ["Charges from +1 to −1 were calculated, in a supercell of 48 atoms whose images lie 10.1 Å apart. There, at one mean-value k-point, away from Γ, VASP relaxed seven defect structures with PBEsol, and then, with r²SCAN, the best at each charge that the defect held. A relaxation stops, often at its first step in the second functional, once it is predicted to gain under 4 meV more in the first or 8 meV in the second, and that gain is counted. One that runs out of steps may have up to 50 meV left. The size correction (after Kumagai and Oba) uses a static permittivity of 9.0 to 9.5 by axis. Of two sites it is on the one that is lowest at a charge of −1, by 0.17 eV in PBEsol. Its other charges were started only there, and on another site its levels may differ.", "Aligned by the mean electrostatic potential, HSE06's valence-band top lies 0.51 eV below r²SCAN's, and its conduction-band bottom 0.21 eV above r²SCAN's, whose gap is 2.09 eV with the supercell's settings. Unless it is said below, a deep level stays put while those edges move, so its depth changes by that edge's shift.", "The level (0/−1) is shallow: no deeper state of its hole was found by a search that began in PBEsol, and a hydrogen-like model with a calculated band mass of 0.9 free-electron masses binds it by roughly 0.14 eV.", "At a charge of −1, its 4 nearest S (at first 2.60 Å away) move about 0.1 Å inwards.", "These energies put the crystal 20 meV per atom above its competing phases of other formulas, which is within the functional's error, so it is taken as level with them, which narrows the chemical potentials' range or fixes them.", "With the Fermi level less than 1.56 eV below the conduction-band bottom its energy is below zero, so it would form until it had pushed the Fermi level back.", "HSE06 often makes so wide a gap too narrow, by a few tenths of an eV or, in the widest, by over 2 eV, so levels may lie further from one edge or both than is given, and one just inside the true gap may be missed. The edges' error also passes into the formation energies of charged states, and of those with a shallow or localised carrier."]}, "run_times": {"this_property": ["Our DFT code, r²SCAN single point (8 atoms, 4×4×4 k-mesh): 8 s on 4 vCPUs (AMD EPYC).", "Our DFT code, HSE06 single point with band energies (8 atoms, 4×4×4 k-mesh, bands at 1 k-point): 25 s on 16 vCPUs (AMD EPYC).", "Our DFT code, r²SCAN single point with band energies (8 atoms, 5×5×5 k-mesh, bands at 4 k-points): 7 s on 4 vCPUs (AMD EPYC).", "Our DFT code, r²SCAN DFPT Γ-point phonons, permittivity and Born charges with their ground state (8 atoms, 5×5×5 k-mesh, further k-points of its own for the field's response): 21 s on 16 vCPUs (AMD EPYC).", "pydefect, finite-size charge corrections, 6 runs: 2 s each on 4 vCPUs (Intel Xeon), summing to 12 s.", "Its runs, timed or not, include those on the perfect crystal, and any on an element, but not those behind its hull of competing phases."]}}